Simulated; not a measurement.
{"formula": "La3NbO7", "space_group": "Pnma", "property": "Seebeck coefficient against doping and temperature", "of": {"carriers": "electrons"}, "method": {"name": "Boltzmann equation at a constant relaxation time, on HSE06's bands with spin–orbit coupling, as our own script fitted them to its levels and r²SCAN's", "program": "The DFT code and BoltzTraP2 26.3.1", "known_error": "In our only tests with gaps over 1 eV in r²SCAN, on three oxides and TiCoSb, whose gaps reach 2.2 eV, it fell short of all 14 measured coefficients, typically by a third. Our checks add no k-points between the lines that a note describes, so a value can occasionally be off by several times what they show, above all where many bands cross near an edge, as in a supercell."}, "notes": ["Each mass is that of one parabolic band with as many electrons and the same conductivity or Seebeck coefficient.", "While one sign of carrier conducts, the coefficient depends on how the relaxation time changes with energy, and not on its length. The second set of values has scattering in proportion to the density of states, which in doped crystals missed measurements by more, nearly always falling short, and sometimes had the wrong sign.", "Doping only moves the Fermi level in the static crystal's bands, which is crude at 10²¹ per cm³. Phonon drag and polarons are left out, and whether the crystal can be so doped or so heated isn't calculated.", "The remaining notes are on the crystal's structure and ground state.", "In a wide-gap oxide of Ti, V, Nb, Ta, Mo or W, the gap in r²SCAN is typically 0 to 15% below the measured edge of absorption, by our tests."], "caution": "Some of these results are doubtful; see the notes after them.", "values": {"net_doping_per_cm3": [1e+18, 1e+19, 1e+20, 1e+21], "seebeck_coefficient_microvolt_per_K": {"300 K": [-665, -467, -270, -82], "600 K": [-726, -528, -330, -136], "900 K": [-764, -566, -368, -173]}, "seebeck_coefficient_with_scattering_by_density_of_states_microvolt_per_K": {"300 K": [-643, -445, -254, -82], "600 K": [-717, -519, -321, -128], "900 K": [-753, -555, -357, -161]}, "seebeck_coefficient_by_axis_microvolt_per_K": {"a": {"300 K": [-669, -470, -273, -86], "600 K": [-731, -533, -335, -140], "900 K": [-769, -570, -372, -177]}, "b": {"300 K": [-646, -448, null, null], "600 K": [null, null, null, -97], "900 K": [-727, -528, -330, -136]}, "c": {"300 K": [-650, -452, -253, -49], "600 K": [-692, -493, -294, -91], "900 K": [-722, -523, -324, -127]}}, "conductivity_over_relaxation_time_1e18_per_ohm_m_s": {"300 K": [0.014, 0.14, 1.4, 13], "600 K": [0.013, 0.13, 1.3, 12], "900 K": [0.012, 0.12, 1.2, 12]}, "conductivity_over_relaxation_time_by_axis_1e18_per_ohm_m_s": {"a": {"300 K": [0.036, 0.36, 3.6, 34], "600 K": [0.034, 0.34, 3.4, 33], "900 K": [0.033, 0.33, 3.3, 32]}, "b": {"300 K": [0.0046, 0.046, null, null], "600 K": [null, null, null, 2.5], "900 K": [0.0027, 0.027, 0.26, 2.2]}, "c": {"300 K": [0.0023, 0.023, 0.22, 1.6], "600 K": [0.0017, 0.017, 0.16, 1.3], "900 K": [0.0013, 0.013, 0.13, 1.0]}}, "fermi_level_above_the_conduction_band_bottom_eV": {"300 K": [-0.14, -0.08, -0.02, 0.08], "600 K": [-0.33, -0.21, -0.08, 0.07], "900 K": [-0.53, -0.35, -0.17, 0.05]}, "conductivity_mass_in_electron_masses": {"300 K": [2.0, 2.0, 2.0, 2.2], "600 K": [2.2, 2.2, 2.2, 2.3], "900 K": [2.3, 2.3, 2.3, 2.4]}, "seebeck_mass_in_electron_masses": {"300 K": [3.8, 3.8, 3.7, 2.8], "600 K": [3.0, 3.0, 3.0, 2.6], "900 K": [2.7, 2.7, 2.7, 2.5]}, "highest_power_factor_over_relaxation_time_1e10_W_per_m_K2_s": {"300 K": 13, "600 K": 24, "900 K": 35}, "doping_at_that_power_factor_per_cm3": {"300 K": 3e+20, "600 K": 6e+20, "900 K": 1e+21}, "seebeck_coefficient_at_that_power_factor_microvolt_per_K": {"300 K": -173, "600 K": -173, "900 K": -173}, "gap_of_these_bands_eV": 4.47}, "structure": {"cell": {"a": 7.763, "b": 11.172, "c": 7.681}, "sites": [["La", "4c", 0.0077, 0.25, 0.2191], ["La", "8d", 0.2491, 0.524, 0.0488], ["Nb", "4c", 0.506, 0.25, 0.752], ["O", "4c", 0.246, 0.25, 0.6804], ["O", "8d", 0.0332, 0.1291, 0.9472], ["O", "8d", 0.0399, 0.6189, 0.4108], ["O", "8d", 0.2534, 0.1187, 0.2745]], "relaxed_in": "r²SCAN", "starting_structure": "a measured one from the Crystallography Open Database"}, "ground_state": {"method": "r²SCAN", "program": "dft", "energy_above_hull_meV_per_atom": 0, "magnetic_order": "none"}, "notes_on_the_results": {"notes": ["The bands are r²SCAN's, corrected by a fit to HSE06's own levels at 35 k-points. Near the edges the fit misses a point that is left out of it by about 2 meV, on average.", "The bands have a gap of 4.47 eV, against a gap of 3.45 eV in r²SCAN with spin–orbit coupling. HSE06 places f bands only roughly, so these results would be unreliable if the narrow f bands of La lay near a band edge, which this calculation doesn't tell.", "Within 0.3 eV of their bottom, the conduction bands have minima at Γ (one valley), at the zone-boundary point k = (0, 0.5, 0.5) (one valley, 0.03 eV higher) and at the zone-boundary point k = (0, 0, 0.5) (one valley, 0.30 eV higher). Here k is in the reciprocal axes of the conventional cell. Valleys with a barrier of under 15 meV between them count as one. Where two bands cross, the interpolation can make the crossing look like a valley.", "The sums count the calculated bands' states within 1.2 eV of the band edges, with BoltzTraP2's limit on the Fermi function's argument (fd._FD_XMAX) set to 60. For the second set, our script finds the mean squared velocity at each energy in bins of 0.005 meV, on up to eight randomly shifted k-meshes.", "BoltzTraP2 interpolated the bands from 235 k-points that symmetry leaves distinct, and misses further points near the edges by about 1 meV. The crystal's lattice planes lie up to 11.2 Å apart, so each k-point near a band edge was put on a line of 12 across the zone, at right angles to those planes. As a check, the sums were repeated with lines of half as many, and with a Fourier series that is smoother from one line to the next, each time with other random shifts. That changes the given tables of Seebeck coefficients and conductivities by 5% or less, with a coefficient's size taken as at least 86 μV/K and at most 500. Any that it changes by over 5%, or doesn't give, is null, as is an axis's coefficient wherever its conductivity is. So is any mass or power factor that rests on one, or itself changes by over 10%, or whose best doping isn't settled.", "The values without an axis are for grains of all orientations side by side. It can conduct under 5% as well along c as it does at best, so the coefficient there is of little use.", "The highest power factor is sought among the dopings of 10¹⁷ to 10²¹ per cm³ that give the coefficient the carriers' own sign, and leave the Fermi level within 0.5 eV of the gap. At 900 K it is still rising at one of those limits."]}, "run_times": {"this_property": ["r²SCAN+SOC single point with band energies, 6 runs (44 atoms, 18 k-points): from 52 s (bands at 9 k-points) to 2.1 min (bands at 33 k-points) on 16 vCPUs (AMD EPYC), summing to 10 min.", "Gaussian-process model of a hybrid's correction to the bands, 3 runs: 2 s each on 4 vCPUs (AMD EPYC), summing to 6 s.", "HSE06+SOC single point with band energies, 5 runs (44 atoms, 8 k-points, bands at 6 k-points, light settings): 12 to 14 min each on 8 vCPUs (AMD EPYC), summing to 65 min.", "r²SCAN+SOC single point with band energies, 4 runs (44 atoms, 18 k-points): from 3.4 min to 5.2 min (both of those: bands at 36 k-points) on 16 vCPUs (Intel Xeon), summing to 17 min.", "BoltzTraP2, band interpolation and Boltzmann transport, 3 runs (44 atoms, 44 bands): from 32 s (235 irreducible k-points) to 33 s (139 irreducible k-points) on 4 vCPUs (AMD EPYC), summing to 97 s.", "BoltzTraP2, band interpolation and search for valleys (44 atoms, 44 bands, 96 irreducible k-points): 3 s on 4 vCPUs (AMD EPYC).", "Together these used 16 vCPU-hours."]}}